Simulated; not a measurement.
{"formula": "LaTiSb2", "space_group": "P4/nmm", "property": "relaxed structure and formation energy", "method": {"name": "r²SCAN+rVV10", "program": "dft"}, "notes": ["A learned potential took the relaxation's first steps, and DFT finished it. No distortion of lower symmetry was looked for, except any that an order of spins or orbitals brings, so the crystal may be unstable against one.", "The values with spin–orbit coupling rest on a further run, with no atom moved and the spins started along c. All the others leave it out.", "The hull is built from a list of measured and predicted phases of these elements, in the same method. Most of those were relaxed by a learned potential and then loosely by DFT, which in a few left the potential's cell as it was.", "In our tests the cohesive energies of 22 transition metals missed by 0.4 eV per atom on average, and a compound carries its elements' errors in proportion.", "The states at the Fermi level are averaged over about 0.1 eV.", "A label such as Sb1 counts that element's sites, in the structure's order.", "Our list of phases has no other structure of this formula, so none was compared.", "r²SCAN+rVV10 can give a metal moments that are too large, or that the real one lacks, and can choose the wrong order."], "caution": "Some of these results are doubtful; see the notes after them.", "values": {"formation_energy_eV_per_atom": -0.966, "energy_above_hull_meV_per_atom": 84, "cohesive_energy_eV_per_atom": 4.65, "band_gap_eV": 0.0, "states_at_fermi_level_per_eV_per_atom": 0.3, "unenhanced_sommerfeld_coefficient_mJ_per_K2_per_mol_of_atoms": 0.71, "density_g_per_cm3": 6.72, "volume_Å3_per_atom": 26.57, "magnetic_order": "antiferromagnetic", "kind_of_order_is_decided_in_this_method": false, "net_moment_μB_per_formula_unit": 0.0, "formation_energy_with_spin_orbit_eV_per_atom": -0.967, "band_gap_with_spin_orbit_eV": 0.0, "states_at_fermi_level_with_spin_orbit_per_eV_per_atom": 0.3, "dimensions_of_bonding": 3, "is_polar": false, "nearest_neighbours_Å": {"Ti–Sb": 2.85, "Sb–Sb": 3.05, "La–Sb": 3.31}, "neighbours": {"La": "8 Sb (4 at 3.31 and 4 at 3.34 Å)", "Ti": "4 Sb at 2.85 Å and 4 Ti at 3.05 Å", "Sb1": "4 Sb at 3.05 Å and 4 La at 3.34 Å", "Sb2": "4 Ti at 2.85 Å and 4 La at 3.31 Å"}, "shortest_distances_of_other_pairs_Å": {"La–Ti": 3.83}, "lowest_mixture_of_other_formulas": [{"formula": "LaSb", "space_group": "Fm-3m", "share_of_atoms": 0.5, "formation_energy_eV_per_atom": -1.52, "structure_is_from": "the Materials Project"}, {"formula": "TiSb", "space_group": "P6_3/mmc", "share_of_atoms": 0.5, "formation_energy_eV_per_atom": -0.579, "structure_is_from": "the Materials Project"}], "energy_above_that_mixture_meV_per_atom": 84}, "structure": {"origin_choice": 2, "cell": {"a": 4.308, "c": 11.454}, "sites": [["La", "2c", 0.25, 0.25, 0.2768], ["Ti", "2a", 0.75, 0.25, 0], ["Sb", "2b", 0.75, 0.25, 0.5], ["Sb", "2c", 0.25, 0.25, 0.8364]], "relaxed_in": "r²SCAN+rVV10", "before_relaxation": {"source": "a calculated one from the Open Quantum Materials Database", "space_group": "P4/nmm", "origin_choice": 2, "cell": {"a": 4.312, "c": 11.428}, "sites": [["La", "2c", 0.25, 0.25, 0.2741], ["Ti", "2a", 0.75, 0.25, 0], ["Sb", "2b", 0.75, 0.25, 0.5], ["Sb", "2c", 0.25, 0.25, 0.838]]}}, "notes_on_the_results": {"notes": ["The formation energy is relative to double hcp La, ω-Ti (lower in r²SCAN+rVV10 than its usual form) and rhombohedral Sb.", "The magnetic order is undecided, since the lowest states are too close to rank with confidence.", "Its electrons could fill whole bands, but these overlap the next by at least 0.75 eV."], "on_the_method": {"known_error": "On compounds with a large volume per atom in our tests, it missed measured formation enthalpies by 0.06 eV per atom and volumes by 1.7% on average. Its competing phases and elements may have used any of our builds. Put on one zero, their energies agreed within 0.13 meV per atom in nine of ten, but about one magnetic run in fifty ended in another state."}}, "run_times": {"relaxation_and_ground_state": ["The learned potential PET-MAD, first guess at the structure, which DFT may not use (8 atoms): 17 s on 4 vCPUs (AMD EPYC).", "r²SCAN+rVV10 single point, 6 runs (8 atoms): from 16 s (144 k-points, light settings) to 28 s (256 k-points, spin-polarised, light settings) on 4 vCPUs (Intel Xeon), summing to 2.4 min.", "r²SCAN+rVV10 single point, 12 runs (spin-polarised): from 7 s (16 atoms, 72 k-points, light settings) to 3.0 min (32 atoms, 128 k-points) on 16 vCPUs, summing to 7.2 min.", "r²SCAN+rVV10 relaxation, 3 runs (8 atoms, spin-polarised): from 18 s (384 k-points, 4 steps) to 39 s (512 k-points, 4 steps) on 16 vCPUs (Intel Xeon), summing to 79 s.", "r²SCAN+rVV10 single point with band energies (16 atoms, 256 k-points, bands at 75 k-points, spin-polarised): 36 s on 16 vCPUs (AMD EPYC).", "r²SCAN+rVV10 single point with density of states (16 atoms, 50 k-points, 400-point k-mesh for the density of states, spin-polarised): 36 s on 16 vCPUs (Intel Xeon).", "r²SCAN+rVV10+SOC single point with density of states (16 atoms, 50 k-points, 400-point k-mesh for the density of states): 2.9 min on 16 vCPUs (Intel Xeon).", "Together these used 3.6 vCPU-hours."]}}